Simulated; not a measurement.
{"formula": "Ba5Ag5Zn2", "space_group": "C2/m", "property": "electric field gradients and quadrupole couplings", "method": {"name": "r²SCAN", "program": "dft", "known_error": "In our tests on 74 crystals, 83 quadrupole couplings of various elements lay typically 10% from the measured ones, and within 25% four times in five, though small ones can be far off."}, "notes": ["The gradients are for atoms at rest. Vzz is the tensor's principal value of largest size. A coupling is the size of eQVzz/h, for the isotope's tabulated quadrupole moment Q (Stone, IAEA, INDC(NDS)-0833, 2021). A site's number counts its element's sites in the structure's order."], "caution": "Some of these results are doubtful; see the notes after them.", "structure": {"cell": {"a": 17.406, "b": 4.57, "c": 13.027, "beta": 130.97}, "sites": [["Ba", "2a", 0, 0, 0], ["Ba", "4i", 0.3122, 0, 0.4149], ["Ba", "4i", 0.3785, 0, 0.1814], ["Ag", "2c", 0, 0, 0.5], ["Ag", "4i", 0.0709, 0, 0.3278], ["Ag", "4i", 0.2988, 0, 0.8489], ["Zn", "4i", 0.3864, 0, 0.7347]], "relaxed_in": "r²SCAN", "starting_structure": "a calculated one from the Alexandria database"}, "values": {"sites": {"Ba1": {"Vzz_1e21_V_per_m2": -3.28, "asymmetry": 0.73, "isotope": "137Ba", "quadrupole_coupling_size_MHz": 18.7, "highest_NQR_line_MHz": 10.2}, "Ba2": {"Vzz_1e21_V_per_m2": 5.66, "asymmetry": 0.22, "isotope": "137Ba", "quadrupole_coupling_size_MHz": 32.3, "highest_NQR_line_MHz": 16.3}, "Ba3": {"Vzz_1e21_V_per_m2": -4.19, "asymmetry": 0.9, "isotope": "137Ba", "quadrupole_coupling_size_MHz": 23.9, "highest_NQR_line_MHz": 13.5}, "Ag1": {"Vzz_1e21_V_per_m2": -8.42, "asymmetry": 0.23}, "Ag2": {"Vzz_1e21_V_per_m2": 6.87, "asymmetry": 0.07}, "Ag3": {"Vzz_1e21_V_per_m2": -7.88, "asymmetry": 0.08}, "Zn": {"Vzz_1e21_V_per_m2": 4.56, "asymmetry": 0.28, "Vzz_axis": "at 89° to its shortest bond (to Ag)", "isotope": "67Zn", "quadrupole_coupling_size_MHz": 13.5, "highest_NQR_line_MHz": 3.98}}}, "ground_state": {"method": "r²SCAN", "program": "dft", "energy_above_hull_meV_per_atom": 48, "magnetic_order": "none"}, "notes_on_the_results": {"notes": ["At Ba1, Ba2, Ba3, Ag1, Ag2 and Ag3, a coarser mesh of k-points may change the gradient by up to a quarter, or by 0.04 × 10²¹ V/m² where it is small.", "Where the asymmetry is near 1, Vzz's sign and axis say little."]}, "run_times": {"this_property": ["r²SCAN single point with electric field gradients, 2 runs (12 atoms): 31 s (288 k-points) and 49 s (540 k-points) on 16 vCPUs (Intel Xeon)."]}}